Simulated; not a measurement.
{"material": "amorphous ZrO₂", "defect": "Hf in place of Zr", "method": "These results are calculated by density functional theory, in the hybrid HSE06 unless a key names another functional. The film is modelled by 6 periodic cells, with no surface, which were chosen from 12 for a low energy and a wide gap. First the learned potential PET-MAD-S 1.6 quenched them from the melt at about 70 K/ps, with springs to keep hot anions from pairing. r²SCAN then aged each by keeping whichever of over 100 local disturbances lowered it, and r²SCAN+rVV10 relaxed it to zero stress. Plain r²SCAN then relaxed its atoms once more. Each site is a random Zr atom of a cell. The film only relaxes about the defect, and isn't melted or annealed with it, so an impurity that was there during growth may be bonded otherwise. Our plane-wave PAW DFT code relaxed each charge at fixed volume and spin, first in r²SCAN (500 eV) from distorted starts and from the neighbouring charges' structures, and then in HSE06 (450 eV) from the best of those, at Γ. Spin–orbit coupling and zero-point motion are left out. Charged cells have Kumagai and Oba's correction, and vertical levels that of Gake et al., both in our own code, with the film's dielectric constants from perturbation theory in r²SCAN, at Γ in one to three of its cells.", "known_error": "In our tests, mostly on vacancies, H and main-group guests in oxides and nitrides, a site's thermodynamic level in HSE06 moved by 0.05 eV in VASP at the same structures (root mean square), by 0.2 in a cell four times as large, and by 0.2 with 60% more starts, which moved a mean of six sites by 0.1. Most hardly moved, and a few by 1 eV or more. Those starts moved HSE06's vertical levels by 0.4 eV, and formation energies in both HSE06 and r²SCAN by 0.2, apart from two sites in Si₃N₄. Where we compared them, HSE06's gaps of such cells lay from about 1.5 eV under measured ones (SiO₂ and AlN) to about 1 over (Nb₂O₅), so whether a level near an edge is in a real film's gap isn't settled.", "check_against_measurements": "In HSE06, eleven vertical levels in amorphous oxides were 0.9 eV from measured absorption, photoemission and detrapping energies (root mean square), which misses our bar of 0.6, though an absorption also has the attraction that these leave out. The error in a change was 1.2 eV, against 2.1 for predicting none. HSE06's thermodynamic levels in two silicate glasses failed against redox potentials in melts: under 80% of pairs were in order, and changes were worse than predicting none. A melt compensates each charge and these cells don't, and the errors follow the defect's charge, by about 1 eV for each unit.", "definitions": "A level is the Fermi level at which two relaxed charges are equal in energy, whatever barrier lies between them. A vertical level keeps the atoms of its first charge, and has no attraction between electron and hole. Each method's edges are its own highest filled and lowest empty levels of the same cell with nothing added. They can be tail states, and they and the film's own traps can lie on the miscoordinated atoms that a fast quench leaves. U is the level at which a charge gains an electron less that at which it loses one. It is given only at sites where every carrier is on or beside the defect, and the spin on the Hf changes in both steps with no bond between anions made or broken, so its mean needn't be the difference of the mean levels. A carrier counts as spread if under about half of it lies in a sphere of 15 atoms' volume. So small a cell can't hold a shallow, hydrogen-like state. A state with no unpaired electron is spin-restricted. Each method has its own state of each charge, which is the lowest that it found, except that one with a spread carrier has to be 0.7 eV lower to count, and one with a carrier trapped elsewhere 0.5 eV. Charges that weren't tried can be lower, as the film itself can trap further carriers. A bond is any contact within 0.45 Å of the covalent radii's sum that no third atom bridges at over 80°. Formation energies have the Fermi level at the method's own valence edge, and exchange atoms with hcp Hf and ω-Zr. They leave out what the glass itself gained, where undoing the defect shows a gain. If the Hf held all the change, its formal valence would be the charge plus 4. An atom's spin or share is that in its Voronoi cell.", "charges_tried": ["+1", "0", "−1"], "site": "5 of 6", "place_angstrom": [3.2, 1.03, 2.34], "bonds_of_the_Zr_that_was_there_in_r2scan": "O at 2.01, O at 2.08, O at 2.09, O at 2.10, O at 2.12, O at 2.37 Å", "the_host_cells_atoms_by_number_of_bonds_in_r2scan": {"O": {"2": 2, "3": 42, "4": 27, "5": 1}, "Zr": {"5": 1, "6": 13, "7": 16, "8": 6}}, "structure_before_relaxing_made_from_the_r2scan_host": {"lattice_angstrom": [[11.204, 0.225, 0.148], [0.222, 10.818, -0.21], [0.147, -0.21, 11.094]], "positions_angstrom": {"O1": [10.89, 10.2, 6.5], "O2": [0.36, 4.47, 8.98], "O3": [2.7, 1.7, 4.26], "O4": [1.97, 10.28, 7.81], "O5": [10.08, 2.82, 10.54], "O6": [5.48, 2.83, 4.78], "O7": [5.04, 0.45, 3.21], "O8": [6.17, 8.89, 4.09], "O9": [1.92, 9.09, 10.5], "O10": [4.14, 3.15, 9.76], "O11": [0.84, 1.11, 2.37], "O12": [7.77, 1.85, 2.73], "O13": [2.63, 1.55, 0.39], "O14": [1.19, 3.8, 0.32], "O15": [4.67, 7.08, 9.78], "O16": [3.24, 2.9, 6.46], "O17": [1.28, 7.68, 4.29], "O18": [2.52, 5.21, 7.84], "O19": [7.47, 0.06, 6.06], "O20": [2.7, 5.44, 1.47], "O21": [10.28, 1.81, 4.56], "O22": [6.87, 7.38, 0.7], "O23": [0.3, 4.13, 6.04], "O24": [10.19, 2.56, 7.76], "O25": [10.8, 9.93, 1.43], "O26": [4.38, 7.54, 1.71], "O27": [7.12, 6.85, 3.22], "O28": [11.03, 7.25, 10.78], "O29": [4.79, 0.23, 5.97], "O30": [9.69, 4.94, 4.52], "O31": [9.7, 10.87, 9.05], "O32": [9.7, 5.46, 0.85], "O33": [10.07, 2.91, 2.05], "O34": [9.14, 7.84, 1.9], "O35": [2.51, 10.11, 5.38], "O36": [2.15, 5.13, 4.26], "O37": [9.0, 8.88, 10.55], "O38": [9.23, 0.97, 0.76], "O39": [6.36, 2.26, 7.9], "O40": [8.51, 8.19, 6.68], "O41": [6.8, 10.05, 9.03], "O42": [8.43, 10.26, 3.4], "O43": [9.81, 7.74, 4.38], "O44": [4.18, 0.34, 8.48], "O45": [7.2, 5.64, 5.64], "O46": [0.42, 6.78, 6.59], "O47": [3.89, 7.79, 4.62], "O48": [4.35, 9.53, 10.66], "O49": [1.83, 1.82, 8.64], "O50": [10.95, 10.18, 3.94], "O51": [1.6, 7.66, 1.62], "O52": [2.91, 10.03, 2.82], "O53": [8.48, 4.42, 7.31], "O54": [7.82, 2.66, 5.45], "O55": [4.72, 5.53, 3.45], "O56": [4.66, 5.13, 5.95], "O57": [5.74, 7.42, 6.9], "O58": [7.32, 7.23, 9.29], "O59": [0.99, 1.46, 6.32], "O60": [2.79, 7.69, 7.61], "O61": [0.53, 0.34, 10.2], "O62": [7.14, 1.96, 10.75], "O63": [0.31, 8.46, 8.47], "O64": [6.81, 9.99, 0.74], "O65": [9.6, 6.25, 8.82], "O66": [7.54, 4.67, 2.09], "O67": [2.15, 6.25, 10.26], "O68": [5.98, 4.94, 8.21], "O69": [3.77, 3.03, 2.38], "O70": [11.19, 6.23, 2.79], "O71": [7.97, 4.44, 10.28], "O72": [5.27, 4.54, 0.44], "Zr73": [6.42, 3.89, 6.37], "Zr74": [3.07, 7.94, 0.08], "Zr75": [6.74, 1.24, 4.27], "Zr76": [5.82, 5.89, 1.76], "Zr77": [6.13, 8.51, 10.31], "Zr78": [9.62, 4.12, 9.04], "Zr79": [8.42, 3.24, 0.89], "Zr80": [0.26, 2.06, 0.53], "Zr81": [7.96, 0.06, 10.62], "Zr82": [11.11, 0.8, 8.26], "Zr83": [11.08, 8.49, 2.81], "Zr84": [0.84, 6.49, 8.65], "Zr85": [8.92, 6.85, 10.73], "Zr86": [10.99, 9.47, 10.43], "Zr87": [6.07, 3.49, 9.68], "Zr88": [9.68, 0.8, 2.75], "Zr89": [4.27, 6.28, 7.85], "Zr90": [3.67, 3.69, 4.51], "Zr91": [6.09, 0.3, 7.6], "Zr92": [0.67, 5.75, 0.69], "Zr93": [7.34, 8.83, 2.36], "Zr94": [0.93, 0.61, 4.47], "Zr95": [1.55, 3.49, 7.53], "Zr96": [9.26, 9.5, 5.44], "Zr97": [7.84, 6.55, 7.5], "Zr98": [3.29, 3.73, 0.51], "Zr99": [2.96, 0.88, 6.88], "Zr100": [2.69, -0.08, 9.9], "Zr101": [9.7, 3.31, 5.79], "Zr102": [1.42, 8.63, 6.53], "Zr103": [9.01, 5.92, 2.86], "Zr104": [5.75, 6.85, 4.9], "Zr105": [2.85, 6.77, 3.14], "Zr106": [4.32, 9.78, 4.24], "Zr107": [0.25, 5.83, 4.84], "Hf108": [3.2, 1.03, 2.34]}}, "gap_in_hse06_ev": 5.26, "gap_in_r2scan_ev": 4.09, "levels": [{"charges": "+1/0", "above_valence_edge_in_hse06_ev": 0.95, "below_conduction_edge_in_hse06_ev": 4.31, "above_valence_edge_in_r2scan_ev": 0.28, "notes_on_hse06": ["Here a carrier lies mainly on the film's atoms beyond the defect's first neighbours at charge +1, in a trap that the film has anyway or that the defect made."]}, {"charges": "0/−1", "above_valence_edge_in_hse06_ev": 4.77, "below_conduction_edge_in_hse06_ev": 0.49, "above_valence_edge_in_r2scan_ev": 3.88, "notes_on_hse06": ["Here a carrier lies mainly on the film's atoms beyond the defect's first neighbours at charge −1, in a trap that the film has anyway or that the defect made."]}], "states_in_hse06": [{"charge": "+1", "unpaired_electrons": 1, "carriers": "some trapped elsewhere in the film", "lowest_of_the_charges_tried_at_fermi_levels": "below 0.95 eV", "formation_energy_in_r2scan_ev": -0.42, "correction_included_in_hse06_ev": 0.16, "bonds_of_the_added_Hf": "O at 2.00, O at 2.06, O at 2.07, O at 2.09, O at 2.10, O at 2.36 Å", "atoms_with_most_spin": [{"atom": "O63", "spin": 0.79, "from_the_added_atom_angstrom": 6.5, "bonds": "Zr at 2.18, Zr at 2.20, Zr at 2.31 Å"}, {"atom": "O9", "spin": 0.15, "from_the_added_atom_angstrom": 4.4, "bonds": "Zr at 2.05, Zr at 2.14, Zr at 2.14 Å"}], "other_minima": [{"uncorrected_energy_over_this_in_hse06_ev": 0.6, "unpaired_electrons": 1, "carriers": "on or beside the defect"}, {"uncorrected_energy_over_this_in_hse06_ev": 0.8, "unpaired_electrons": 1, "carriers": "on or beside the defect"}], "unpaired_electrons_tried_in_either_method": [1], "starts": {"HSE06": 3, "r²SCAN": 9}, "largest_force_ev_per_angstrom": 0.025, "relaxed_positions_of_atoms_that_moved_over_0.15_angstrom": {"O9": [1.86, 8.97, 10.25], "Zr86": [10.96, 9.55, 10.59]}}, {"charge": "0", "unpaired_electrons": 0, "lowest_of_the_charges_tried_at_fermi_levels": "above 0.95 eV and below 4.77 eV", "formation_energy_in_r2scan_ev": -0.14, "bonds_of_the_added_Hf": "O at 2.00, O at 2.05, O at 2.06, O at 2.09, O at 2.11, O at 2.33 Å", "unpaired_electrons_tried_in_either_method": [0], "starts": {"HSE06": 1, "r²SCAN": 11}, "largest_force_ev_per_angstrom": 0.033}, {"charge": "−1", "unpaired_electrons": 1, "carriers": "some trapped elsewhere in the film", "lowest_of_the_charges_tried_at_fermi_levels": "above 4.77 eV", "formation_energy_in_r2scan_ev": 3.74, "correction_included_in_hse06_ev": 0.0, "bonds_of_the_added_Hf": "O at 2.01, O at 2.06, O at 2.06, O at 2.09, O at 2.10, O at 2.30 Å", "atoms_with_most_spin": [{"atom": "Zr81", "spin": 0.35, "from_the_added_atom_angstrom": 5.6, "bonds": "O at 2.05, O at 2.06, O at 2.11, O at 2.14, O at 2.19, O at 2.28 Å"}, {"atom": "Zr91", "spin": 0.28, "from_the_added_atom_angstrom": 6.1, "bonds": "O at 2.01, O at 2.04, O at 2.10, O at 2.12, O at 2.18 Å"}], "other_minima": [{"uncorrected_energy_over_this_in_hse06_ev": 0.09, "unpaired_electrons": 1}], "unpaired_electrons_tried_in_either_method": [1], "starts": {"HSE06": 2, "r²SCAN": 9}, "largest_force_ev_per_angstrom": 0.029, "relaxed_positions_of_atoms_that_moved_over_0.15_angstrom": {"O41": [6.71, 9.85, 9.01], "O60": [2.97, 7.78, 7.43], "Zr81": [7.91, 0.03, 10.46]}}]}